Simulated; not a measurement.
{"formula": "TcC3O3Cl", "space_group": "I-43m", "property": "phonon spectrum", "method": {"name": "harmonic phonons by finite displacements in r²SCAN+rVV10", "program": "The DFT code for the forces and phonopy 4.13 for the interpolation, with our own scripts for the force constants and sums", "known_error": "In our tests of r²SCAN on insulators without moments, the highest optical frequency at Γ, without any longitudinal shift, was typically 1.3% from the measured one (91 crystals) and the entropy at 298 K 1.2% (62), with nine in ten within about 6 and 4%, but one soft polar mode was 30% too low."}, "notes": ["The force constants are from frozen waves at 3 distinct wavevectors, on a superlattice that is at least 17 Å across.", "The LO–TO splitting is from Born charges and ε∞ found by perturbation theory with r²SCAN.", "The sums over the modes are given whether or not the crystal survives to each temperature, and leave out anharmonicity and thermal expansion.", "The low modes, which move whole molecules or free atoms against one another, weren't tested against measurement.", "An instability between the calculated wavevectors could be missed, as could a weak one to a uniform strain.", "The Debye temperature is that of a Debye spectrum with the same mean frequency, and can lie far from the usual one, which rests on the sound waves.", "The dispersion's lines are in the reciprocal axes of the conventional cell, and run from Γ up to the wave that doubles the primitive cell. A point with * is interpolated, which is least sure for the lowest branches, and can make a real mode imaginary. At ζ = 0 the longitudinal modes have their shift for that direction. Only the lowest and the highest modes are listed, and … stands for the rest.", "The remaining notes are on the crystal's structure and ground state.", "In a crystal of molecules, the gap in r²SCAN+rVV10 was typically 35 to 45% narrower than by G₀W₀ in our tests."], "values": {"has_imaginary_modes": false, "highest_frequency_cm-1": 2119, "optical_frequencies_at_gamma_cm-1": [63, 63, 63, 82, 83, 83, 85, 85, 85, 99, 99, 99, 107, 107, 107, 109, 109, 109, 114, 114, 117, 117, 117, 117, 137, 137, 137, 137, 137, 137, 156, 159, 159, 213, 213, 213, 221, 221, 221, 225, 225, 245, 261, 261, 261, 467, 471, 471, 471, 479, 479, 479, 482, 482, 482, 482, 482, 506, 506, 506, 508, 508, 508, 511, 511, 518, 518, 518, 519, 640, 640, 640, 641, 641, 642, 642, 642, 685, 685, 685, 686, 1983, 1983, 1983, 2004, 2004, 2014, 2014, 2014, 2092, 2092, 2092, 2117], "frequencies_at_zone_boundary_cm-1": {"N": [28, 39, 47, 47, 53, 58, 59, 68, 81, 83, 85, 94, 98, 99, 100, 103, 104, 105, 108, 108, 112, 112, 115, 118, 126, 132, 132, 132, 132, 135, 137, 143, 146, 152, 153, 153, 213, 214, 214, 221, 221, 221, 225, 225, 246, 261, 262, 263, 466, 471, 471, 472, 478, 479, 479, 480, 480, 482, 483, 483, 504, 505, 506, 506, 508, 512, 513, 514, 518, 519, 519, 519, 638, 639, 641, 641, 642, 642, 643, 644, 684, 685, 685, 688, 1983, 1985, 1986, 1995, 2004, 2020, 2024, 2027, 2095, 2096, 2103, 2118], "H": [53, 53, 53, 55, 55, 55, 72, 72, 72, 73, 73, 87, 87, 87, 99, 99, 99, 107, 107, 107, 119, 122, 122, 125, 125, 125, 128, 128, 128, 134, 134, 148, 150, 150, 150, 161, 215, 215, 215, 221, 221, 221, 224, 224, 246, 263, 263, 263, 468, 471, 471, 471, 479, 479, 480, 480, 480, 483, 483, 483, 503, 503, 503, 510, 510, 510, 515, 515, 518, 519, 519, 519, 637, 637, 637, 643, 643, 643, 644, 644, 684, 684, 684, 691, 1978, 1978, 1978, 1993, 1993, 1993, 2053, 2053, 2094, 2094, 2094, 2119]}, "dispersion_cm-1": {"(ζ, 0, 0)": {"ζ = 0": [0, 0, 0, 63, 63, 63, 82, 83, 83, 85, 85, 85, 99, 99, 99, 107, 107, 107, 109, 109, 109, 114, 114, 117, 117, 117, 117, 137, 137, 137, "…", 2014, 2014, 2014, 2014, 2092, 2092, 2110, 2117], "ζ = 1/2*": [32, 32, 41, 57, 58, 58, 65, 69, 79, 79, 87, 89, 94, 94, 102, 102, 103, 106, 108, 108, 110, "…", 2032, 2038, 2094, 2094, 2103, 2118], "ζ = 1": [53, 53, 53, 55, 55, 55, 72, 72, 72, 73, 73, 87, 87, 87, 99, 99, 99, 107, 107, 107, 119, 122, 122, 125, 125, 125, 128, 128, 128, 134, 134, 148, 150, 150, 150, 161, "…", 1978, 1978, 1978, 1993, 1993, 1993, 2053, 2053, 2094, 2094, 2094, 2119]}, "(ζ, ζ, 0)": {"ζ = 0": [0, 0, 0, 63, 63, 63, 82, 83, 83, 85, 85, 85, 99, 99, 99, 107, 107, 107, 109, 109, 109, 114, 114, 117, 117, 117, 117, 137, 137, 137, "…", 2014, 2014, 2014, 2014, 2092, 2092, 2110, 2117], "ζ = 1/4*": [15, 22, 34, 58, 59, 60, 67, 72, 84, 84, 89, 93, 97, 99, 99, "…", 2024, 2094, 2094, 2106, 2118], "ζ = 1/2": [28, 39, 47, 47, 53, 58, 59, 69, 81, 83, 85, 94, 98, 99, 100, "…", 2027, 2095, 2096, 2103, 2118]}, "(ζ, ζ, ζ)": {"ζ = 0": [0, 0, 0, 63, 63, 63, 82, 83, 83, 85, 85, 85, 99, 99, 99, 107, 107, 107, 109, 109, 109, 114, 114, 117, 117, 117, 117, 137, 137, 137, "…", 2014, 2014, 2014, 2014, 2092, 2092, 2110, 2117], "ζ = 1/2*": [43, 43, 43, 46, 46, 46, 59, 59, 94, 94, 94, 96, 96, 96, 100, 103, 105, 105, 106, 106, 106, 113, 113, 113, 128, 128, 128, 134, 134, 140, 140, 140, 152, 152, 152, 152, 213, 213, 213, "…", 1985, 1985, 1995, 1995, 1995, 2022, 2022, 2022, 2099, 2099, 2099, 2118], "ζ = 1": [53, 53, 53, 55, 55, 55, 72, 72, 72, 73, 73, 87, 87, 87, 99, 99, 99, 107, 107, 107, 119, 122, 122, 125, 125, 125, 128, 128, 128, 134, 134, 148, 150, 150, 150, 161, "…", 1978, 1978, 1978, 1993, 1993, 1993, 2053, 2053, 2094, 2094, 2094, 2119]}}, "density_of_states": {"bin_width_cm-1": 200, "percent_of_modes": [38, 12, 25, 12, 0, 0, 0, 0, 0, 4, 8]}, "mean_frequency_cm-1": 528, "mean_frequency_by_element_cm-1": {"Tc": 236, "C": 790, "O": 468, "Cl": 210}, "debye_temperature_of_the_mean_frequency_K": 1012, "widest_gap_cm-1": 1287, "branch_groups": [{"branches": 36, "range_cm-1": [0, 161], "kinetic_energy_percent": {"O": 61, "Tc": 20, "C": 13}}, {"branches": 8, "range_cm-1": [213, 225], "kinetic_energy_percent": {"Cl": 83, "Tc": 12}}, {"branches": 1, "range_cm-1": [245, 246], "kinetic_energy_percent": {"Cl": 93}}, {"branches": 3, "range_cm-1": [261, 264], "kinetic_energy_percent": {"Cl": 79, "Tc": 15}}, {"branches": 4, "range_cm-1": [466, 472], "kinetic_energy_percent": {"C": 82, "O": 18}}, {"branches": 8, "range_cm-1": [478, 483], "kinetic_energy_percent": {"C": 68, "O": 31}}, {"branches": 12, "range_cm-1": [503, 521], "kinetic_energy_percent": {"C": 47, "O": 36, "Tc": 16}}, {"branches": 8, "range_cm-1": [637, 644], "kinetic_energy_percent": {"C": 84, "O": 10}}, {"branches": 4, "range_cm-1": [684, 691], "kinetic_energy_percent": {"C": 71, "Tc": 18, "O": 11}}, {"branches": 8, "range_cm-1": [1978, 2053], "kinetic_energy_percent": {"C": 59, "O": 41}}, {"branches": 3, "range_cm-1": [2092, 2110], "kinetic_energy_percent": {"C": 62, "O": 38}}, {"branches": 1, "range_cm-1": [2117, 2119], "kinetic_energy_percent": {"C": 62, "O": 38}}], "zero_point_energy_meV_per_atom": 98.1, "vibrational_free_energy_meV_per_atom": {"50 K": 98, "100 K": 95, "200 K": 82, "298 K": 63, "600 K": -30, "1000 K": -204}, "vibrational_entropy_J_per_K_mol_atoms": {"50 K": 2.9, "100 K": 7.9, "200 K": 16.0, "298 K": 22.4, "600 K": 35.9, "1000 K": 47.1}, "isochoric_heat_capacity_J_per_K_mol_atoms": {"50 K": 5.0, "100 K": 9.3, "200 K": 14.4, "298 K": 17.4, "600 K": 21.0, "1000 K": 22.9}, "isochoric_specific_heat_at_298_K_J_per_g_K": 0.639, "mean_on_site_force_constant_N_per_m": {"Tc": 592, "C": 738, "O": 590, "Cl": 101}, "rms_displacement_along_one_axis_at_298_K_Å": {"Tc": 0.128, "C": 0.148, "O": 0.189, "Cl": 0.135}, "rms_displacement_along_one_axis_at_0_K_Å": {"Tc": 0.042, "C": 0.066, "O": 0.084, "Cl": 0.055}}, "structure": {"cell": {"a": 10.113}, "sites": [["Tc", "8c", 0.1349, 0.1349, 0.1349], ["C", "24g", 0.1368, 0.1368, 0.3216], ["O", "24g", 0.1387, 0.1387, 0.435], ["Cl", "8c", 0.382, 0.382, 0.382]], "relaxed_in": "r²SCAN+rVV10", "starting_structure": "a calculated one from the Materials Cloud three-dimensional crystals database, as copied in the data set Massive Atomic Diversity"}, "ground_state": {"method": "r²SCAN+rVV10", "program": "dft", "energy_above_hull_meV_per_atom": 131, "magnetic_order": "none"}, "notes_on_the_results": {"notes": ["The optical frequencies at Γ are without the shift of the longitudinal modes, which takes none above the highest.", "The zone's boundary is listed only where a wave doubles the cell. The softest mode there has 49% of its kinetic energy on Tc, 19% on Cl, 17% on O and 15% on C, and moves the atoms mostly across the wavevector."]}, "run_times": {"this_property": ["r²SCAN+rVV10 single point (32 atoms, 32 k-points): 23 s on 4 vCPUs (AMD EPYC).", "r²SCAN+rVV10 single point, 46 runs: from 9 s (32 atoms, 32 k-points) to 76 s (64 atoms, 16 k-points) on 16 vCPUs, summing to 23 min.", "r²SCAN DFPT permittivity and Born charges with their ground state (32 atoms, 3×3×3 k-mesh, further k-points of its own for the field's response): 10 s on 16 vCPUs (AMD EPYC).", "phonopy, phonon spectrum and thermal properties from given force constants (32 atoms): 5 s on 4 vCPUs (Intel Xeon).", "phonopy, phonon density of states from given force constants (32 atoms): 2 s on 4 vCPUs (Intel Xeon).", "phonopy, phonon dispersion from given force constants (32 atoms): 2 s on 4 vCPUs (Intel Xeon).", "Together these used 6.2 vCPU-hours."]}}